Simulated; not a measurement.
{"formula": "Zn4TeSe2S", "space_group": "I-42m", "property": "spin–orbit splittings at the band edges", "method": {"name": "r²SCAN with spin–orbit coupling", "program": "dft", "known_error": "In our tests on 11 semiconductors with no atom heavier than tellurium, r²SCAN's split-off energies were typically 5% under the measured ones (in Carrier and Wei, arXiv:cond-mat/0403409), while its gaps are usually too narrow, and its spin splittings have had only one test against measurement (Sakano et al., arXiv:1205.3005)."}, "notes": ["The bands, and so the gap, were made self-consistent with spin–orbit coupling, with no atom moved.", "The remaining notes are on the crystal's structure and ground state.", "The gap in r²SCAN is typically 20 to 30% too narrow, by our tests.", "With spin–orbit coupling a gap in r²SCAN is usually too narrow, so it needn't be nearer the real one than the gap without."], "structure": {"cell": {"a": 5.71, "c": 11.393}, "sites": [["Zn", "8i", 0.2302, 0.2302, 0.3737], ["Te", "2a", 0, 0, 0], ["Se", "4d", 0, 0.5, 0.25], ["S", "2b", 0, 0, 0.5]], "relaxed_in": "r²SCAN", "starting_structure": "a calculated one from the Alexandria database"}, "values": {"r²SCAN_gap_without_the_coupling_eV": 1.89, "r²SCAN_gap_with_the_coupling_eV": 1.77, "valence_top_at": "Γ", "conduction_bottom_at": "Γ", "valence_split_off_energy_eV": 0.44, "valence_spin_splitting_meV": 0, "valence_spin_splitting_coefficient_α_eV_Å": 0.05, "conduction_spin_splitting_meV": 0, "conduction_spin_splitting_coefficient_α_eV_Å": "under 0.05"}, "ground_state": {"method": "r²SCAN", "program": "dft", "energy_above_hull_meV_per_atom": 21, "magnetic_order": "none"}, "notes_on_the_results": {"notes": ["Without the coupling, the valence edge at Γ has three levels within 91 meV. With it, the second pair of levels there lies 73 meV lower than the first, and the third 486 meV lower. That fits one threefold level which the crystal field has split, with a split-off energy of 444 meV, though the levels' orbitals weren't examined.", "Without the coupling, the conduction edge isn't a threefold level that lies clear of the other bands, so it gets no split-off energy.", "Spins at the valence edge: the band's two branches lie within 1 meV of each other. Near Γ they part by 2αk, with a linear coefficient α of 0.05 eV Å across [0 0 1] and next to nothing along it. The spins turn the opposite way to k as k goes round the point, in Dresselhaus's pattern. Their component along any one axis makes up at most 50% of their squared length, with each direction of k weighted by its splitting squared.", "Spins at the conduction edge: the band's two branches lie within 1 meV of each other. Near Γ they have no splitting that is linear in k, or one with a coefficient under 0.05 eV Å."]}, "run_times": {"this_property": ["r²SCAN+SOC single point with band energies (8 atoms, 75 k-points, with a search for the band edges): 39 s on 16 vCPUs (AMD EPYC)."]}}